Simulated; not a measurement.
{"material": "amorphous Sb₅₀As₁₆Te₃₄", "family": "selector and phase-change alloys", "design": {"base": "Sb", "second": "Te", "second_percent": 34, "third": "As", "third_percent": 16, "fourth": null, "fourth_percent": 0}, "nominal_atomic_percent": {"As": 16.0, "Sb": 50.0, "Te": 34.0}, "method": "A learned potential (a NEP) cooled 6 melts of about 100 atoms (starting temperature 1200 K) at 0.7 to 6.3 K/ps, under 0.3 GPa, and another, PET-MAD, annealed them. r²SCAN+rVV10 then relaxed each glass's atoms and volume at 0 K. The melts were cooled under a load, which was chosen to bring six trial glasses near their measured densities. So fast a quench leaves more disorder than a real glass has, and the composition may really crystallise or unmix. The cells were relaxed in r²SCAN+rVV10 at one k-point, without spin, first by VASP and then more tightly by our DFT code, which moved a cell's atoms by up to 0.57 Å. The density, the neighbours, the spectrum and HSE06's levels are our DFT code's, of the cells as it left them. The moduli, the formation energy and any dielectric constant are VASP's, of the cells as VASP had left them. A cell counts as relaxed if no force is over 0.15 eV/Å. A learned potential proposes how the ions follow a strain or a field, and directions in which it slides are pinned. That can leave one cell's modulus a fifth too high. The moduli are Voigt's averages, an upper bound. Neighbours are counted within 0.4 Å of the sum of their covalent radii but not across four-membered rings, and their means are over the atoms. The mean bond length averages each kind of bond's median. The formation energy is from the elements' crystals and molecules, whose runs had their own cutoff and k-meshes, with no correction. The electrons' responses are plain r²SCAN's. The spectrum is our DFT code's, of independent electrons on a 2×2×2 mesh, with the empty bands raised by HSE06's shift. Tauc's line is fitted where α is 100,000 to 400,000 per cm. The index is at 1550 nm, from that spectrum alone. The index leaves out the defects' absorption, below the Tauc gap or under 0.25 eV in r²SCAN. A nearly gapless cell's index can be a fifth from the others'. In plain r²SCAN the mean gap of the cells is 0.38 eV at Γ, but 0.22 eV on the spectrum's mesh, so a gap at Γ can overstate a cell's band gap.", "check_against_measurements": {"summary": "Against measurements on chalcogenide films and glasses, this method's mean error, and its root-mean-square error in a change, were: density 3% low and 4% (32 cases, and 1 with no value); Young's modulus 14% low and 20% (32 cases); index 7% high and 11% (18 cases); dielectric constant κ 4% high and 24% (8 cases, and 2 with no value); Tauc gap 22% low and 29% (27 cases). Over amorphous materials of all sorts, they were 1% high and 2% for 50 bond lengths, and 1% high and 13% for 53 coordination numbers. Between like materials the Tauc gap did no better than predicting no change. There were too few cases to judge dielectric constant κ. No formation energy or thermal conductivity was compared. The check didn't have our DFT code's relaxation, spectra and levels, so the errors with those are untested.", "properties": {"density": {"bar": "met", "least_change_taken_as_resolved": "10%"}, "Young's modulus": {"bar": "missed, with an error in a change of 20%, against a bar of 13% and 44% for predicting no change", "least_change_taken_as_resolved": "22%"}, "refractive index": {"bar": "missed, with an error in a change of 11%, against a bar of 3.5% and 22% for predicting no change", "least_change_taken_as_resolved": "13%"}, "mean bond length": {"bar": "missed, with an error in a change of 2.7% among films, against a bar of 2% and 22% for predicting no change", "least_change_taken_as_resolved": "4%"}, "mean coordination number": {"bar": "missed, with an error in a change of 13% (15% among films), against a bar of 10% and 69% for predicting no change", "least_change_taken_as_resolved": "17%"}}, "failed": {"Tauc gap, between like materials": "an error in a change of 29%, against a bar of 9% and 24% for predicting no change"}}, "density_g_per_cm3": {"mean": 5.927, "standard_error": 0.024, "cells": 6}, "youngs_modulus_gpa": null, "refractive_index": null, "tauc_gap_ev": {"mean": 0.409, "standard_error": 0.035, "cells": 6}, "mean_coordination": {"mean": 2.84, "standard_error": 0.022, "cells": 6}, "mean_bond_length_angstrom": {"mean": 2.824, "standard_error": 0.002, "cells": 6}, "formation_energy_ev_per_atom": {"mean": 0.062, "standard_error": 0.002, "cells": 6}, "reuss_lower_bound_on_youngs_modulus_gpa": null, "neighbours": {"As": {"As": {"number": 0.896, "median_distance_angstrom": 2.479}, "Sb": {"number": 1.917, "median_distance_angstrom": 2.703}, "Te": {"number": 0.312, "median_distance_angstrom": 2.647}}, "Sb": {"As": {"number": 0.613, "median_distance_angstrom": 2.703}, "Sb": {"number": 1.233, "median_distance_angstrom": 2.919}, "Te": {"number": 1.353, "median_distance_angstrom": 2.885}}, "Te": {"As": {"number": 0.147, "median_distance_angstrom": 2.647}, "Sb": {"number": 1.99, "median_distance_angstrom": 2.885}, "Te": {"number": 0.039, "median_distance_angstrom": 2.855}}}, "spectrum": {"note": "Near and below the gap it includes the defect states that so fast a quench leaves. There one cell's transition can dominate, and so coarse a mesh can exaggerate it. Points that those lowest transitions dominate are left out.", "photon_energy_ev": [0.9, 1.4, 1.9, 2.4, 2.9, 3.4], "epsilon_2": [13.379, 19.628, 24.528, 24.684, 21.711, 18.109]}, "each_cells_hse06_gap_between_levels_at_gamma_ev": [0.523, 0.563, 0.58, 0.603, 0.634, 0.427], "hse06_shift_of_the_spectrum_ev": 0.219, "each_cells_refractive_index": [5.204, null, 5.621, 5.742, 5.426, 5.604], "notes_on_the_results": {"why_null": "Values of refractive_index and each_cells_refractive_index that aren't known to be sound are left out. Values of youngs_modulus_gpa and reuss_lower_bound_on_youngs_modulus_gpa that aren't known to be sound are left out.", "remarks": ["4 of the 6 melts showed Bragg peaks at first, and ended amorphous only when cooled again, faster.", "Cell 1 gave no response to a field. As VASP had left it, its gap in r²SCAN is under 0.25 eV on the spectrum's finer mesh, which is too narrow for a finite field, and its response is left out.", "Cell 2 gave no response to a field. As VASP had left it, its gap in r²SCAN is under 0.25 eV on the spectrum's finer mesh, which is too narrow for a finite field, and its response is left out.", "Cell 3 gave no response to a field. As VASP had left it, its Born charges missed their sum rule by over 0.1 e an atom, as a stalled run's can, and it is left out.", "Cell 4 gave no response to a field. As VASP had left it, its gap in r²SCAN is under 0.25 eV, which is too narrow for a finite field.", "HSE06's highest filled and lowest empty levels at Γ may be a defect's.", "HSE06's shift is how much further apart it puts the six levels on each side of the gap, on average, than r²SCAN does.", "Tauc's line is fitted to the cells' mean r²SCAN spectrum of independent electrons, raised by HSE06's shift, where α is 100,000 to 400,000 cm⁻¹.", "The cells that have a spectrum have a mean density of 5.927 g/cm³."]}, "run_times": ["melt and quench on a learned NEP in LAMMPS, and an anneal on PET-MAD-S 1.6, 6 runs (100 atoms): 983 to 1,338 s each on 4 vCPUs (AMD EPYC).", "r²SCAN+rVV10 relaxation in our DFT code, 6 runs (100 atoms): 131 to 467 s each on 8 vCPUs (Intel Xeon).", "r²SCAN optical spectrum and HSE06 levels in our DFT code, 6 runs (100 atoms): 124 to 276 s each on 16 vCPUs (AMD EPYC, Intel Xeon)."]}